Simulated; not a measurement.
{"step": "CH3N(CH2)CH3* → CH3N(CH)CH3* + H*", "face": "CoAl(110)", "about": "Part of a network of reactions for the thermal atomic layer deposition of CoAl on itself. The slab was cut from the crystal at rev-vdW-DF2's lattice (a = 2.839 Å), and is 6.2 Å thick, with its lowest 50% of atoms held and Al and Co outermost. It's the face that NiAl and RhAl have lowest in rev-vdW-DF2, and its surface energy is 5% above that of CoAl's own lowest, (210), at the middle of the film's range of chemical potentials. In rev-vdW-DF2's tests of this slab with Cl, CO and an adatom, a finer k-mesh than the energies' moved an energy of adsorption by up to 0.02 eV (0.8%), a wider cell (where the site was the same) by 0.006 eV (0.3%), and more held layers by 0.04 eV (1.9%), where the percentages are of those energies' mean size. The clean slab has no moment in rev-vdW-DF2, but r²SCAN+rVV10 has a magnetic state that is 41 meV an atom lower, which isn't used.", "method": "Plane-wave PAW DFT in our DFT code. rev-vdW-DF2 made the structures and vibrations, from starts that learned potentials proposed, and r²SCAN+rVV10, optB88-vdW and RPBE are single points on those structures. optB88-vdW is close kin to rev-vdW-DF2, so their agreement shows little, and RPBE has no dispersion, so it binds large fragments too weakly. A star marks what is adsorbed. Each fragment is alone in its cell on a clean face, where a film that grows is crowded and rough. Energies are electronic, with no zero-point energy unless they say so. The slab is Al32Co32, with its lowest 32 atoms held, in a cell of 0.91 nm² by 22.5 Å, with a dipole correction. Its k-mesh is 2×2 shifted for structures and 3×3 shifted for energies, which are extrapolated from a Gaussian smearing of 0.2 eV. Each energy had a search for lower electronic states. rev-vdW-DF2's also tested for a magnet, and the other methods have spin only where it found one. Wavenumbers are with the slab held still, so by the reduced mass the stretch of a bond to one of its atoms is too low, by up to about half where that atom is much the lighter. Reactants and products are each at their lowest found, and apart, from runs that aren't among those timed here. Atoms count as bonded within 1.22 times the sum of their covalent radii plus 0.1 Å, and hollows of different stacking aren't told apart.", "search": "The learned potential PET-MAD began 18 scans and 40 guesses with the bonds half made, and refined the lowest, which it also tried at 24 other places. Another learned potential climbed from 32 copies of the lowest tops. DFT tried 2 of the lowest paths, and a lower one may exist. Moves between sites and conformers are taken to be faster than the step. One calculator jumped between all these structures, which is the likely cause of any warning on its trajectory's energy.", "known_errors": ["Against 15 barriers of small molecules on Ru, Rh, Ir and NiAl, derived from measurements (three are those of functionals that match molecular beams, one of them RPBE), the mean absolute error was 0.41 eV (46% of the mean size) in rev-vdW-DF2, 0.50 (55%) in r²SCAN+rVV10, 0.35 (39%) in optB88-vdW and 0.16 (18%) in RPBE. On average rev-vdW-DF2 put the 7 from the gas 0.56 eV (77%) too low, the 5 splittings on the surface 0.29 eV (31%) too low and the 3 recombinations 0.28 eV (22%) too high. In rev-vdW-DF2, 29 differences between them of over 0.2 eV (0.87 on average) were 58% off, and 86% had the right sign. So rev-vdW-DF2 missed our pass mark (0.2 eV and 25%, with differences under 50% off and 85% right in sign). RPBE met it. Trends between faces are barely tested. No measured case had a halogen, a precursor or a large ligand, or was on Mo or a silicide.", "A random 162 steps were searched again on PET-MAD alone, about three times as hard and from another seed. In rev-vdW-DF2 its top was over 0.1 eV lower (about 14% of a typical barrier) in 24, and that much higher in 11. Only 10 of the lower ones were converged saddles that lead to the products, and those were at most 0.5 eV lower.", "As a test of the program alone, VASP made r²SCAN+rVV10 single points on the same structures for 1099 steps of smaller fragments without spin. Its barriers differed from our DFT code's by a mean 0.004 eV (0.6% of their mean size), and by at most 0.03."], "outcome": "The top is a saddle that was converged on DFT's forces, with a negative curvature along its mode. DFT relaxations from its two sides gave the structures before and after it. Those could stop at 0.05 eV/Å, so either may be a shelf and no true minimum.", "top_above_the_reactants_eV": {"rev-vdW-DF2": 0.23, "r²SCAN+rVV10": 0.25, "optB88-vdW": 0.26, "RPBE": 0.26, "range": "0.03 eV, 12% of their mean size (0.03 eV without RPBE)"}, "reaction_energy_eV": {"rev-vdW-DF2": -0.31, "r²SCAN+rVV10": -0.28, "optB88-vdW": -0.29, "RPBE": -0.29, "range": "0.03 eV, 10% of their mean size (0.03 eV without RPBE)", "signs": "agree"}, "rates": {"about": "By transition-state theory, at kT/h over the highest in free energy of the top and the two sides, with no tunnelling, diffusion or count of equivalent paths. Where two fragments meet, a constant is per site, and is to be multiplied by both coverages. The adsorbate's atoms vibrate harmonically on a rigid slab, with imaginary modes and those under 50 cm⁻¹ raised to that, which understates the entropy of what is loosely bound.", "°C": [200, 300, 400], "forward": {"rev-vdW-DF2_zero_point_change_to_the_top_eV": -0.11, "rev-vdW-DF2_prefactor_over_the_top_at_300_°C_per_s": "9.3e+12", "log10_rate_constant_per_s": {"rev-vdW-DF2": [11.7, 12.0, 12.2], "r²SCAN+rVV10": [11.4, 11.8, 12.0], "optB88-vdW": [11.3, 11.7, 11.9], "RPBE": [11.4, 11.7, 12.0], "range": [0.4, 0.3, 0.3], "range_without_RPBE": [0.4, 0.3, 0.3]}}, "backward": {"rev-vdW-DF2_zero_point_change_to_the_top_eV": 0.02, "rev-vdW-DF2_prefactor_over_the_top_at_300_°C_per_s": "5.4e+12", "log10_rate_constant_per_s": {"rev-vdW-DF2": [6.7, 7.8, 8.5], "r²SCAN+rVV10": [6.8, 7.8, 8.6], "optB88-vdW": [6.6, 7.7, 8.4], "RPBE": [6.6, 7.7, 8.5], "range": [0.2, 0.1, 0.2], "range_without_RPBE": [0.2, 0.1, 0.2]}}}, "in_rev-vdW-DF2": {"apart": {"CH3N(CH2)CH3*": "C to 1 Al and 2 Co; H to 1 Co; N to 1 Al", "CH3N(CH)CH3*": "C to 1 Al and 2 Co; N to 1 Al", "H*": "H to 2 Co"}, "along_the_path": {"before": {"eV_against_the_top_on_the_structures_mesh": -0.23, "parting_C1–H2_Å": 1.18, "bonded": "C to 1 Al and 2 Co; H to 1 Co; N to 1 Al"}, "top": {"eV_against_the_top_on_the_structures_mesh": 0.0, "parting_C1–H2_Å": 1.64, "bonded": "C to 1 Al and 2 Co; H to 1 Co; N to 1 Al"}, "after": {"eV_against_the_top_on_the_structures_mesh": -0.51, "parting_C1–H2_Å": 2.88, "bonded": "C to 1 Al and 2 Co; H to 1 Al and 2 Co; N to 1 Al"}}, "at_the_top": {"bonds_to_the_slab_Å": {"C1–Co(s)": [1.98, 2.02], "C1–Al(s)": [2.38], "H2–Co(s)": [1.5], "N4–Al(s)": [2.06]}, "own_bonds_Å": {"C1–N4": 1.52, "N4–C5": 1.48, "N4–C9": 1.48}, "bader_charge_e": -0.71, "bader_charges_e": {"C1": -0.2, "N4": -1.1, "C5": 0.29, "C9": 0.29}, "work_function_eV": {"clean": 5.0, "with_it": 3.96}, "d_band_centre_of_the_bonded_atoms_when_clean_eV": -0.72, "largest_move_of_a_slab_atom_Å": 0.24, "wavenumbers_cm-1": "749i 103 115 159 202 210 264 271 362 448 480 533 578 749 900 918 989 1067 1120 1136 1186 1261 1370 1400 1408 1426 1430 1450 1925 2849 2909 2913 2987 2995 3026 3027", "structure_Å": "C1 0.00 0.00 1.44; H2 0.57 1.54 1.41; H3 -0.71 0.32 2.22; N4 1.11 -0.77 2.13; C5 1.98 0.06 3.00; H6 2.79 -0.57 3.39; H7 1.39 0.48 3.83; H8 2.42 0.88 2.43; C9 0.56 -1.86 2.96; H10 0.04 -1.43 3.84; H11 1.38 -2.51 3.30; H12 -0.17 -2.44 2.38; Al(s) 1.65 -1.16 0.18; Co(s) 0.63 1.20 -0.06; Co(s) -0.86 -0.92 -0.10"}}, "run_times": ["a search for a fragment's poses with the learned potential PET-MAD (76 atoms): 501 s on 16 vCPUs (AMD EPYC).", "a search for a step's saddles with the learned potential PET-MAD (76 atoms): 1,093 s on 16 vCPUs (AMD EPYC).", "rev-vdW-DF2 search for a saddle and its ends in our DFT code, with the learned potential PET-MAD choosing the steps (76 atoms): 580 s on 16 vCPUs (AMD EPYC).", "rev-vdW-DF2 relaxation of a slab in our DFT code (64 atoms): 17 s on 16 vCPUs (AMD EPYC).", "rev-vdW-DF2 single point on a slab in our DFT code, with a search for lower electronic states, 3 runs (64 to 76 atoms): 11 to 378 s each on 16 vCPUs (AMD EPYC).", "r²SCAN+rVV10 single point on a slab in our DFT code, with a search for lower electronic states, 2 runs (64 to 76 atoms): 62 to 119 s each on 16 vCPUs (AMD EPYC).", "optB88-vdW single point on a slab in our DFT code, with a search for lower electronic states, 2 runs (64 to 76 atoms): 23 to 35 s each on 16 vCPUs (AMD EPYC).", "RPBE single point on a slab in our DFT code, with a search for lower electronic states, 2 runs (64 to 76 atoms): 15 to 29 s each on 16 vCPUs (AMD EPYC).", "searches for saddles and their ends with a learned potential, and not DFT (76 atoms): 12 s on one shared H100.", "rev-vdW-DF2 force constants of an adsorbate by finite differences in our DFT code, 2 runs (76 atoms): 498 to 528 s each on 16 vCPUs (AMD EPYC)."]}